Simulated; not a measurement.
{"formula": "Cu2ZnGeTe4", "space_group": "I-42m", "property": "surface energy and work function", "of": {"face": "(1 1 0)", "terminations": ["ZnGeTe2, with Cu2Te2 at 2.12 Å beneath it as cut", "Cu2Te2, with ZnGeTe2 at 2.12 Å beneath it as cut"]}, "method": {"name": "r²SCAN+rVV10 on a slab", "program": "dft", "known_error": "In our r²SCAN tests, work functions were 0.2 eV too low on average and up to 0.7 (37 faces of 16 crystals), and five elements' mean surface energies within 21% of measurement; compounds' are untested."}, "notes": ["The surface stress is rough: in our test on one face of a metal, it went from 0.8 to 1.9 N/m with the mesh and the thickness.", "The cut breaks 4.0 Cu–Te (2.54 Å), 2.0 Ge–Te (2.63 Å) and 2.0 Zn–Te (2.65 Å) bonds per nm², for the two new faces together.", "The slab's two sides differ, so its energy and stress are their means, and any pair of numbers is in the order of the terminations.", "The slab is bare and stoichiometric. A learned potential (PET-OMat) chose its cut and starting positions, from which r²SCAN+rVV10 relaxed it, with its middle held. A reconstruction may have been missed, and no other thickness was tried.", "The values leave out spin–orbit coupling.", "The remaining notes are on the crystal's structure and ground state.", "r²SCAN+rVV10 puts Cu's and Ag's filled d levels too high, so such a compound's gap is typically 0.6 to 1.1 eV too narrow, and can close."], "structure": {"cell": {"a": 5.994, "c": 11.917}, "sites": [["Cu", "4d", 0, 0.5, 0.25], ["Zn", "2a", 0, 0, 0], ["Ge", "2b", 0, 0, 0.5], ["Te", "8i", 0.2487, 0.2487, 0.3674]], "relaxed_in": "r²SCAN+rVV10", "starting_structure": "a calculated one from the Materials Project", "slab": {"atoms": 24, "thickness_A": 12.7, "surface_cell": {"a": 7.31, "b": 7.31, "gamma": 109.1}}}, "values": {"mean_surface_energy_J_per_m2": 0.54, "work_function_eV": [5.28, 5.26], "mean_tensile_surface_stress_averaged_over_directions_N_per_m": 0.7, "outer_atoms_move_out_from_slab_middle_A": [{"Te": 0.11, "Ge": 0.21, "Zn": -0.54}, {"Te": {"least": 0.07, "greatest": 0.25}, "Cu": -0.53}]}, "ground_state": {"method": "r²SCAN+rVV10", "program": "dft", "energy_above_hull_meV_per_atom": 14, "magnetic_order": "none"}, "run_times": {"this_property": ["The learned potential PET-OMat, first guess at the structure, which DFT may not use (8 atoms): 9 s on 4 vCPUs (AMD EPYC).", "The learned potential PET-OMat, screening and relaxations of candidate slabs, 3 runs (at most 112 atoms): from 40 s (1 face) to 4.0 min (13 faces) on 16 vCPUs (AMD EPYC), summing to 5.4 min.", "r²SCAN+rVV10 relaxation in a fixed cell, 3 runs (24 atoms, cell with vacuum, 6 steps): from 47 s (49 k-points) to 75 s (25 k-points) on 16 vCPUs, summing to 3.1 min.", "r²SCAN+rVV10 single point, 6 runs: from 20 s (8 atoms, 1,024 k-points) to 69 s (24 atoms, 56 k-points, cell with vacuum) on 16 vCPUs (AMD EPYC), summing to 4.8 min.", "r²SCAN+rVV10 single point with band energies (24 atoms, 100 k-points, bands at 28 k-points, cell with vacuum): 89 s on 16 vCPUs (Intel Xeon).", "Together these used 4.0 vCPU-hours.", "These runs were for 3 cuts of its faces together."]}}